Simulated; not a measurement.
{"formula": "Sr3Ag2As4", "space_group": "C2/m", "property": "electric field gradients and quadrupole couplings", "method": {"name": "r²SCAN+rVV10", "program": "dft", "known_error": "In our tests on 74 crystals, 83 quadrupole couplings of various elements lay typically 10% from the measured ones, and within 25% four times in five, though small ones can be far off."}, "notes": ["The gradients are for atoms at rest. Vzz is the tensor's principal value of largest size. A coupling is the size of eQVzz/h, for the isotope's tabulated quadrupole moment Q (Stone, IAEA, INDC(NDS)-0833, 2021). A site's number counts its element's sites in the structure's order."], "caution": "Some of these results are doubtful; see the notes after them.", "values": {"sites": {"Sr1": {"Vzz_1e21_V_per_m2": -4.33, "asymmetry": 0.15, "isotope": "87Sr", "quadrupole_coupling_size_MHz": 31.9, "highest_NQR_line_MHz": 5.31}, "Sr2": {"Vzz_1e21_V_per_m2": -1.93, "asymmetry": 0.15, "isotope": "87Sr", "quadrupole_coupling_size_MHz": 14.2, "highest_NQR_line_MHz": 2.36}, "Ag": {"Vzz_1e21_V_per_m2": 15.5, "asymmetry": 0.51}, "As1": {"Vzz_1e21_V_per_m2": -13.6, "asymmetry": 0.64, "Vzz_axis": "at 90° to its shortest bond (to Ag)", "isotope": "75As", "quadrupole_coupling_size_MHz": 102, "highest_NQR_line_MHz": 54.3}, "As2": {"Vzz_1e21_V_per_m2": 24.3, "asymmetry": 0.86, "Vzz_axis": "along b", "isotope": "75As", "quadrupole_coupling_size_MHz": 183, "highest_NQR_line_MHz": 102}}}, "structure": {"cell": {"a": 11.601, "b": 4.502, "c": 8.894, "beta": 104.32}, "sites": [["Sr", "2a", 0, 0, 0], ["Sr", "4i", 0.3531, 0, 0.3372], ["Ag", "4i", 0.3678, 0, 0.7229], ["As", "4i", 0.0752, 0, 0.3747], ["As", "4i", 0.2886, 0, 0.9659]], "relaxed_in": "r²SCAN+rVV10", "starting_structure": "a calculated one from the Alexandria database"}, "ground_state": {"method": "r²SCAN+rVV10", "program": "dft", "energy_above_hull_meV_per_atom": 79, "magnetic_order": "none"}, "notes_on_the_results": {"notes": ["By Löwdin's projections, As1's p orbital along the axis of Vzz holds 1.47 electrons, and the two across it 1.27 each on average; As2's p orbital along the axis of Vzz holds 0.93 electrons, and the two across it 1.35 each on average. These counts move charge from anions to cations, so they compare only between sites with like neighbours, and to about 0.03 electron. In our tests such counts followed large changes of a gradient, but not always those of about 10%.", "At Sr1, Sr2 and Ag, a coarser mesh of k-points may change the gradient by up to a quarter, or by 0.04 × 10²¹ V/m² where it is small.", "Where the asymmetry is near 1, Vzz's sign and axis say little."]}, "run_times": {"this_property": ["r²SCAN+rVV10 single point with electric field gradients, 2 runs (9 atoms): 18 s (800 k-points) and 32 s (1,728 k-points) on 16 vCPUs (AMD EPYC).", "r²SCAN+rVV10 single point (9 atoms, 450 k-points): 21 s on 16 vCPUs (AMD EPYC).", "Together these used 19 vCPU-minutes."]}}